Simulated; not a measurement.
{"formula": "V3Pd4", "space_group": "P6/mmm", "property": "optical response and colour of a metal", "method": {"name": "r²SCAN", "program": "dft", "known_error": "In our tests on 21 metals, its reflectance near 633 nm missed the measured one by 4 percentage points in the median, but by 19 to 28 in copper, TiN and AuAl₂, and in an earlier test by 38 in VN."}, "notes": ["The spectrum is that of independent particles, without local fields or spin–orbit coupling. The free electrons' damping isn't calculated, but taken as 0.1 eV. The transitions between bands are smeared by 0.1 eV, and their lifetimes, which would smooth peaks and dips, are left out.", "A reflectance is a flat surface's at normal incidence, and the colour is that of its mirror reflection in daylight. They and ε are means over polarisations. The film is free-standing and has that mean ε, and the sunlight is AM1.5G. The sphere is far smaller than the wavelength, and a value for a range is a mean over photon energy. The dip is the lowest clear local minimum from 390 to 750 nm, and its place is only rough.", "The lowest plasmon is taken as the first energy at which ε₁ rises through zero with an ε₂ under 2, or under 5 if that zero is sharp. The strongest peak of energy loss can lie far higher. Over 8 eV ε₁ often grazes zero, so the plasmon can be many eV wide, and another zero could have counted. Its energy hasn't been tested against measurement."], "structure": {"cell": {"a": 4.802, "c": 4.933}, "sites": [["V", "3f", 0.5, 0, 0], ["Pd", "2d", "1/3", "2/3", 0.5], ["Pd", "2e", 0, 0, 0.2552]], "relaxed_in": "r²SCAN", "starting_structure": "a calculated one from the Alexandria database"}, "values": {"unscreened_plasma_energy_of_free_electrons_eV": 4.58, "least_unscreened_plasma_energy_over_polarisations_eV": 4.47, "polarisation_of_plasmon_and_onset": "none, as they are those of the mean ε", "lowest_plasmon_eV": 11.36, "interband_onset_eV": null, "reflectance_percent": {"450 nm": 60, "550 nm": 61, "633 nm": 60, "650 nm": 62}, "permittivity_at_633_nm": {"ε1": -3.8, "ε2": 25}, "dip_in_reflectance": {"wavelength_nm": 480, "reflectance_percent": 59}, "interband_ε2": {"0.5 eV": 83, "0.75 eV": 50, "1 eV": 46, "1.25 eV": 36, "1.5 eV": 40, "2 eV": 25, "3 eV": 22, "5 eV": 8.2}, "plasmonic_quality_−ε1/ε2_at_633_nm": 0.15, "colour_CIELAB": {"L*": 82, "a*": 0, "b*": 0, "C*": 0}, "sunlight_absorbed_by_an_opaque_piece_percent": 35, "daylight_through_a_10_nm_film_percent": 16, "width_of_hyperbolic_range_eV": 0.0, "absorption_of_a_small_sphere_in_water_um2_per_um3": {"400 to 700 nm": 11, "700 to 1350 nm": 3.6}, "mean_interband_ε2_from_800_to_2500_nm": 47}, "ground_state": {"method": "r²SCAN", "program": "dft", "energy_above_hull_meV_per_atom": 123, "magnetic_order": "none"}, "notes_on_the_results": {"notes": ["The free electrons' plasma energy is 4.58 eV (4.5 across c and 4.8 along c). With the transitions between bands, the lowest plasmon lies at 11.36 eV, where the mean ε₁ rises through zero and ε₂, with the free electrons' part, is 1.4.", "The mean ε₂ of the transitions between bands is already over 1 at 0.3 eV, the lowest energy that is looked at, so no onset is given. A clear window, in which it stays under 1 just above the plasmon, is looked for only where the plasmon lies under 5 eV.", "At 633 nm, by axis, ε is −6.2 + 26i across c and 1.2 + 23i along c. Depending on the polarisation, it reflects 62% across c and 55% along c, a contrast of 7 points.", "The absorption of a small sphere of it in water has no strong, clear peak between 0.5 and 5 eV, but rises to 63 μm² per μm³ by 5 eV. The sphere's plasmon needs ε₁ near −3.5 and a small ε₂.", "From 1.94 eV to 2.64 eV, ε₁ is negative for one polarisation and positive for another, and that is the widest of several such stretches. But to count as hyperbolic it has to be larger in size than ε₂ in both, and no such range is 0.05 eV wide. Within that stretch it comes nearest at 2.04 eV, where ε is −3.9 + 27i across c and 2.9 + 24i along c."]}, "run_times": {"this_property": ["r²SCAN single point with independent-particle optics (7 atoms, 9×9×9 k-mesh, 123 bands, k·p interpolation between the k-points): 67 s on 4 vCPUs (AMD EPYC)."]}}